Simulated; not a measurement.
{"formula": "LuWO4Cl", "space_group": "P-1", "property": "electric field gradients and quadrupole couplings", "method": {"name": "r²SCAN", "program": "dft", "known_error": "In our tests on 74 crystals, 83 quadrupole couplings of various elements lay typically 10% from the measured ones, and within 25% four times in five, though small ones can be far off."}, "notes": ["The gradients are for atoms at rest. Vzz is the tensor's principal value of largest size. A coupling is the size of eQVzz/h, for the isotope's tabulated quadrupole moment Q (Stone, IAEA, INDC(NDS)-0833, 2021). A site's number counts its element's sites in the structure's order.", "Spin–orbit coupling is left out, which can move the gradients at and beside Lu and W. In our tests it moved some heavy elements' by next to nothing, and Bi's in Bi₂Se₃ by over half.", "We haven't compared a gradient at W with measurement, so the known error doesn't cover it.", "The remaining notes are on the crystal's structure and ground state.", "In a wide-gap oxide of Ti, V, Nb, Ta, Mo or W, the gap in r²SCAN is typically 0 to 15% below the measured edge of absorption, by our tests."], "caution": "Some of these results are doubtful; see the notes after them.", "structure": {"cell": {"a": 5.891, "b": 6.51, "c": 6.862, "alpha": 73.56, "beta": 76.96, "gamma": 70.64}, "sites": [["Lu", "2i", 0.2422, 0.2008, 0.3679], ["W", "2i", 0.3814, 0.3561, 0.7644], ["O", "2i", 0.0909, 0.5218, 0.701], ["O", "2i", 0.3594, 0.252, 0.0319], ["O", "2i", 0.4182, 0.4749, 0.3116], ["O", "2i", 0.4746, 0.1294, 0.6313], ["Cl", "2i", -0.0015, 0.0329, 0.7293]], "relaxed_in": "r²SCAN", "starting_structure": "a calculated one from the Materials Project"}, "values": {"sites": {"Lu": {"Vzz_1e21_V_per_m2": -11.1, "asymmetry": 0.45, "isotope": "175Lu", "quadrupole_coupling_size_MHz": 935, "highest_NQR_line_MHz": 196}, "W": {"Vzz_1e21_V_per_m2": 8.73, "asymmetry": 0.79}, "O1": {"Vzz_1e21_V_per_m2": 2.69, "asymmetry": 0.91, "isotope": "17O", "quadrupole_coupling_size_MHz": 1.66, "highest_NQR_line_MHz": 0.447}, "O2": {"Vzz_1e21_V_per_m2": 2.49, "asymmetry": 0.48, "isotope": "17O", "quadrupole_coupling_size_MHz": 1.54, "highest_NQR_line_MHz": 0.443}, "O3": {"Vzz_1e21_V_per_m2": 2.73, "asymmetry": 0.63, "isotope": "17O", "quadrupole_coupling_size_MHz": 1.69, "highest_NQR_line_MHz": 0.476}, "O4": {"Vzz_1e21_V_per_m2": 3.56, "asymmetry": 0.9, "isotope": "17O", "quadrupole_coupling_size_MHz": 2.2, "highest_NQR_line_MHz": 0.593}, "Cl": {"Vzz_1e21_V_per_m2": 4.37, "asymmetry": 0.78, "Vzz_axis": "at 42° to its shortest bond (to Lu)", "isotope": "35Cl", "quadrupole_coupling_size_MHz": 8.64, "highest_NQR_line_MHz": 4.74}}}, "ground_state": {"method": "r²SCAN", "program": "dft", "energy_above_hull_meV_per_atom": 0, "magnetic_order": "none"}, "notes_on_the_results": {"notes": ["By Löwdin's projections, Cl's p orbital along the axis of Vzz holds 1.78 electrons, and the two across it 1.86 each on average. These counts move charge from anions to cations, so they compare only between sites with like neighbours, and to about 0.03 electron. In our tests an imbalance of under 0.2 electron followed the gradient poorly.", "Where the asymmetry is near 1, Vzz's sign and axis say little."]}, "run_times": {"this_property": ["r²SCAN single point with electric field gradients (14 atoms, 192 k-points): 13 s on 16 vCPUs (AMD EPYC).", "r²SCAN single point (14 atoms, 192 k-points): 19 s on 16 vCPUs (AMD EPYC).", "Together these used 8.5 vCPU-minutes."]}}